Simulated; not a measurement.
{"material": "amorphous Al₇₅Ge₂₀Zr₅ oxide", "nominal_atomic_percent": {"Al": 28.57, "Ge": 7.62, "O": 61.9, "Zr": 1.9}, "how_its_cells_were_made": "The learned potential PET-MAD-S 1.6 cooled 6 melts of about 98 atoms (starting temperature 3100 to 3600 K) at 68 to 80 K/ps, with its pressure corrected to DFT's, to 45% of their starting temperature, and then to 300 K in a few ps. VASP, in r²SCAN+rVV10 without spin, then relaxed each glass's atoms and volume at 0 K. Springs kept the hot anions from pairing. So fast a quench leaves more disorder than a real glass has, and the composition may really crystallise or unmix.", "cell": "Number 3 of 6. One cell's values scatter about the glass's.", "atoms_in_the_cell": {"Al": 28, "Ge": 7, "O": 60, "Zr": 2}, "structure": {"method": "A learned potential's quench, last relaxed in r²SCAN+rVV10 by our DFT code.", "cubic_cell_side_angstrom": 10.439, "positions_angstrom": {"Al": [[2.8, 2.17, 1.31], [2.78, 6.14, 5.55], [8.3, 5.35, 7.54], [7.71, 8.93, 4.33], [8.85, 1.08, 3.05], [6.55, 5.56, 10.27], [5.71, 2.67, 3.38], [0.15, 3.82, 7.1], [3.2, 3.64, 7.25], [5.84, 2.96, 6.66], [8.41, 3.31, 4.89], [7.51, 2.21, 0.65], [0.78, 10.09, 1.4], [9.65, 3.87, 2.26], [5.05, 8.81, 10.37], [3.64, 5.07, 2.6], [5.14, 3.22, 9.77], [2.38, 8.91, 5.75], [1.0, 0.35, 4.28], [3.69, 1.29, 5.06], [5.42, 5.84, 6.79], [5.91, 0.09, 2.59], [0.67, 4.16, 9.75], [1.91, 3.5, 4.13], [3.31, 5.5, 9.86], [7.1, 7.9, 1.32], [2.17, 7.42, 0.63], [3.04, 9.32, 2.43]], "Ge": [[7.72, 0.67, 8.18], [5.08, 7.76, 4.23], [0.9, 1.45, 9.4], [9.3, 6.43, 0.15], [3.36, 10.23, 7.99], [6.88, 8.11, 7.01], [9.86, 9.63, 6.79]], "O": [[9.93, 4.73, 0.67], [6.28, 8.76, 5.39], [6.05, 7.35, 10.39], [8.97, 2.3, 1.7], [3.67, 10.41, 6.23], [4.17, 2.81, 5.81], [6.52, 1.77, 2.06], [4.73, 9.24, 3.25], [6.82, 1.59, 7.07], [9.17, 1.81, 4.57], [1.65, 3.71, 6.25], [1.38, 8.49, 1.78], [7.35, 5.87, 1.4], [4.22, 2.27, 0.38], [4.84, 1.2, 3.73], [6.81, 3.6, 10.31], [8.82, 7.92, 0.87], [1.41, 7.06, 6.09], [10.35, 5.26, 8.15], [8.07, 6.86, 6.71], [4.65, 9.94, 9.06], [5.3, 4.21, 2.69], [7.56, 10.31, 3.31], [6.58, 4.59, 7.26], [7.14, 7.68, 3.19], [2.39, 0.48, 1.73], [3.61, 8.54, 0.9], [0.55, 6.82, 10.17], [0.29, 0.08, 10.23], [0.39, 3.79, 3.45], [3.65, 7.67, 5.27], [7.7, 1.06, 9.84], [1.34, 2.64, 0.28], [4.92, 5.01, 9.83], [9.41, 0.68, 7.59], [8.12, 5.83, 9.32], [2.3, 4.39, 8.94], [5.5, 7.32, 7.67], [0.88, 10.08, 5.91], [6.21, 9.51, 1.13], [2.74, 5.14, 4.16], [10.14, 8.45, 8.02], [4.65, 2.98, 8.11], [8.36, 4.39, 3.42], [2.79, 5.74, 1.12], [2.05, 1.73, 4.51], [8.97, 9.08, 5.43], [7.42, 9.38, 8.04], [0.05, 2.82, 8.63], [4.73, 6.59, 2.87], [3.74, 5.33, 6.82], [2.29, 1.18, 8.36], [2.39, 8.83, 7.6], [6.61, 3.2, 4.87], [2.81, 7.09, 9.37], [2.26, 9.53, 4.04], [5.84, 6.2, 5.09], [10.36, 0.17, 2.86], [2.92, 3.33, 2.59], [9.02, 4.07, 6.37]], "Zr": [[6.69, 5.54, 3.31], [1.14, 7.15, 8.11]]}}, "density": {"method": "The volume that VASP's r²SCAN+rVV10 gave after the learned potential's quench.", "known_error": "It was 4% from the measured density (root mean square) in 45 oxide glasses and dense films.", "g_per_cm3": 3.51}, "thermal_conductivity": {"method": "Calculated by the harmonic theory of Allen and Feldman, in r²SCAN+rVV10 without spin, by our plane-wave PAW DFT code. That relaxed the cell's atoms again at its volume, to 0.003 eV/Å, and found its force constants by perturbation theory, at 500 eV and Γ. They were interpolated to 4×4×4 wavevectors, with the long-ranged forces of the Born charges. A mode's diffusivity sums its couplings to the others by the heat flux, and we gave that sum's delta function a Gaussian's standard deviation of 1.5 meV, which is four spacings of the lower half of the modes. The modes have Bose–Einstein statistics, and the structure is frozen at every temperature. Anharmonicity, the long free paths of sound waves, any electrons' heat and a film's interfaces are left out.", "known_error": "It usually reads low, and it failed its check on films. For about 55 bulk oxide glasses at room temperature, it gave a median 0.8 of the measured value, and 0.65 to 1.1 for eight in ten. About a quarter of those were measured as diffusivities, which we multiplied by our own heat capacities. For 19 oxide and nitride films the median was 0.8 too, but that range was 0.5 to 1.6, and it predicted the changes between one laboratory's films no better than assuming none. In–Zn and In–Ga–Zn oxides read 0.45 to 0.75, and no oxide of Hf or Zr could be checked. Other temperatures are nearly unchecked, and the cold values can be much lower still, as Si₃N₄'s was at 100 K.", "at_300_k_w_per_m_k": 1.11, "along_x_y_and_z_at_300_k_w_per_m_k": [1.17, 1.1, 1.07], "by_temperature_w_per_m_k": {"100 K": 0.487, "150 K": 0.724, "200 K": 0.897, "250 K": 1.02, "300 K": 1.11, "400 K": 1.23, "500 K": 1.3, "600 K": 1.34}}, "dielectric_response": {"method": "Perturbation theory in r²SCAN+rVV10 by our DFT code, on a shifted 2×2×2 mesh, with the ions' part from the harmonic modes at Γ. One soft mode can dominate that part in a cell.", "known_error": "These weren't themselves checked against measurements. In 356 oxide cells both constants were a median 2% above those of a method in VASP, whose static constant erred by about 25% against measured oxides. That one was 1.6 to 1.8 times too high for five of nine films with much La or Zr, and only 0.4 to 0.6 of the four highest measured constants, those of Nb₂O₅, SrTa₂O₆, LaLuO₃ and a bismuth borate.", "electronic_dielectric_constant": 2.92, "static_dielectric_constant": 10.6, "mean_born_charges_e": {"Al": 2.78, "Ge": 3.4, "O": -1.84, "Zr": 4.51}}, "run_times": ["r²SCAN+rVV10 relaxation, perturbation theory with a field and Allen–Feldman sums in our DFT code (97 atoms): 394 s on 16 vCPUs (AMD EPYC)."]}